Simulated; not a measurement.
{"material": "amorphous SiO₂/largely crystalline HfO₂ with an oxide layer of 50% Nb and 50% W", "family": "dipole layers between amorphous silica and largely crystalline hafnia", "design": {"dopant": "W", "codopant": "Nb", "share": 50}, "added_cations_1e14_per_cm2": {"Nb": 3.63, "W": 3.63}, "method": "Learned potentials made this structure. NEP89 quenched the two films, and PET-MAD relaxed them, and then, with every mass set to 25 u, melted the middle of the stack at 5000 K, held it at 3200 K for 4.5 ps, cooled it to 1400 K in 9 ps and then to 100 K, and relaxed it. r²SCAN at 500 eV (PAW, Γ point, dipole correction) then relaxed it for up to 12 steps, towards 0.12 eV/Å. Atoms tagged 0 stayed where the potentials put them, and those tagged 2 moved as one body. The undoped stacks' and crystalline oxides' values were calculated beforehand in the DFT code, with the same PAW files. A threshold shift is the vacuum step of a blank, which is the same stack with a layer of HfO₂, less this stack's.", "check_against_measurements": "This method missed its check: for six elements, differences between mean shifts were 0.32 V off, where 0.25 was allowed and predicting no change gives 0.44. That supports a large change's direction, and not its size. The other quantities are unchecked. No measured shift was compared for Nb. No measured shift was compared for W.", "limits": "There is no silicon channel, gate metal or fixed charge, and the layer was put at the interface by hand. The potentials have no explicit long-range electrostatics. PET-MAD's energies favour large dipoles more than r²SCAN's do, so it probably exaggerates differences between layers. The slab's free faces can set its gap. The melt's height is fixed by an assumed volume for each oxide, which the added thickness mostly repeats.", "note": "This is one small glass. Its step scatters from glass to glass by 0.6 to 1.2 V, depending on the layer, so only the mean of many is a prediction. A state's shares are as the DFT code divides it among the atoms, and another division would give other shares.", "zero_of_the_shifts": "The blank only adds HfO₂ to HfO₂, which should shift nothing, yet its vacuum step lies 0.26 ± 0.05 V from that of the stack with no layer, for an unknown cause. So the zero of these shifts is unsure by about that much, and those from the blank were mostly more negative than the measured ones. This layer's mean shift is negative from the blank and positive from the stack with no layer, so the calculation doesn't show which way it moves a threshold.", "threshold_shift_of_all_cells_V": {"mean": -0.251, "standard_error": 0.067, "cells": 125, "mean_from_the_stack_with_no_layer": 0.015}, "r2SCAN": {"vacuum_step_hafnia_less_silica_eV": -1.9, "slab_gap_eV": 2.803, "highest_filled_state_shares": {"O": 0.96, "Si": 0.02, "Hf": 0.02, "Nb": 0.0, "W": 0.0}, "lowest_empty_state_shares": {"O": 0.37, "Si": 0.0, "Hf": 0.05, "Nb": 0.17, "W": 0.41}, "threshold_shift_V": 0.22, "largest_force_left_eV_per_angstrom": 0.353, "dopants": {"Nb": {"effective_coordination_number": 4.88, "oxygen_bond_angstrom": 1.943, "share_of_its_oxygens_on_Si": 0.29, "share_of_its_oxygens_on_Hf": 0.57}, "W": {"effective_coordination_number": 4.73, "oxygen_bond_angstrom": 1.854, "share_of_its_oxygens_on_Si": 0.14, "share_of_its_oxygens_on_Hf": 0.62}}, "Si_O_Si_bridges": 43, "oxygens_on_one_Si": 10, "O_O_bonds": 0}, "structure_from_the_learned_potentials": {"cell_angstrom": [10.5, 10.5, 31.0], "elements": "O O Si O O Si O Si Si O O O Si O O O O O O O O O O Si O O O O O Si Si O Si Si O O O O Si O O O O Si Si O Si Si Si O O Si Si O Si O O O Si O O O Si O Si O O Si O O O Si O O Hf O O O Hf O Hf O O O O O O Hf O O Hf O O O O O Hf O Hf O Hf O Hf O Hf Hf O Hf Hf Hf O Hf O O Hf O O Hf O Hf O Hf O O O O O O O O Hf Hf O Hf O O O O Hf O Hf O O O O O O O O O O O O Nb W O Nb O W O W O Nb O O O O O W O O O O Nb", "tags": "101110010000011110111100011001100101111000100010100000101101001000011010121221211211122112111121122211222212222121212122112212211112111222211212111111111111111111111111111111", "positions_angstrom": [[7.581, 8.177, 12.12], [4.267, 9.809, 9.086], [1.572, 1.112, 11.799], [9.878, 3.76, 13.993], [2.134, 2.383, 12.602], [1.011, 0.326, 7.039], [6.202, 9.382, 7.166], [9.06, 0.484, 11.858], [4.406, 6.244, 7.508], [1.91, 1.123, 5.937], [3.037, 5.492, 7.898], [6.726, 3.792, 5.478], [10.164, 8.204, 6.926], [1.184, 6.495, 10.187], [9.148, 10.056, 13.177], [10.478, 1.251, 11.537], [8.759, 4.044, 11.529], [7.624, 4.59, 7.896], [0.434, 8.124, 12.418], [0.362, 6.141, 19.886], [2.906, 5.672, 19.654], [2.494, 0.972, 10.467], [8.337, 10.475, 8.156], [10.288, 6.881, 9.468], [7.386, 8.302, 9.205], [2.048, 4.088, 9.721], [8.833, 9.899, 10.65], [5.408, 3.419, 7.76], [9.9, 5.67, 8.462], [1.902, 8.785, 12.159], [3.53, 6.427, 13.255], [10.489, 1.35, 7.744], [3.357, 1.663, 6.464], [1.845, 5.197, 10.925], [8.288, 2.269, 6.824], [0.722, 4.705, 11.978], [1.806, 10.294, 12.712], [8.783, 0.916, 18.045], [8.134, 8.439, 10.615], [9.252, 4.658, 5.974], [2.946, 2.609, 7.745], [0.332, 9.541, 6.313], [2.28, 8.901, 10.579], [2.288, 4.052, 8.073], [7.985, 3.82, 6.506], [8.599, 2.178, 9.46], [7.934, 2.896, 10.753], [4.647, 9.438, 7.545], [2.751, 10.116, 9.616], [0.233, 6.815, 6.291], [1.908, 10.267, 8.263], [6.268, 4.406, 8.749], [8.918, 1.454, 8.063], [4.84, 5.424, 6.142], [9.757, 4.665, 12.64], [10.433, 8.205, 8.54], [2.942, 7.923, 12.98], [6.594, 3.68, 10.174], [7.622, 9.087, 7.82], [9.188, 7.189, 10.582], [4.16, 0.255, 6.692], [5.475, 5.844, 8.716], [0.253, 3.805, 15.34], [4.175, 7.852, 7.298], [10.364, 5.351, 6.93], [8.543, 8.26, 6.767], [1.026, 4.237, 7.072], [2.842, 2.488, 14.032], [3.156, 5.605, 11.837], [4.233, 2.712, 5.548], [7.874, 1.627, 11.796], [5.255, 3.833, 6.163], [0.5, 4.168, 18.466], [6.65, 0.73, 25.462], [6.814, 2.4, 21.333], [6.654, 4.23, 25.472], [1.399, 0.728, 25.462], [5.43, 0.742, 21.822], [2.695, 9.47, 25.093], [1.936, 7.693, 18.178], [3.888, 7.632, 19.265], [9.42, 2.478, 23.702], [0.373, 0.689, 21.933], [5.162, 0.628, 18.024], [5.448, 2.678, 19.919], [9.092, 7.73, 25.514], [6.698, 5.976, 23.51], [9.579, 4.41, 20.173], [2.9, 9.728, 19.42], [6.695, 9.48, 23.504], [1.717, 6.103, 21.42], [8.054, 8.055, 21.385], [5.105, 9.353, 15.503], [5.581, 7.672, 21.914], [6.7, 2.486, 23.508], [0.266, 5.265, 16.067], [6.78, 6.026, 21.342], [1.447, 5.974, 23.51], [2.697, 2.474, 25.096], [6.651, 7.731, 25.463], [6.599, 9.386, 21.435], [7.451, 0.617, 20.354], [7.947, 9.476, 25.088], [4.167, 9.472, 23.702], [0.033, 0.728, 23.988], [7.948, 2.476, 25.092], [2.811, 0.696, 21.452], [7.948, 5.977, 25.095], [2.696, 5.972, 25.097], [0.032, 7.727, 23.989], [3.84, 7.724, 25.52], [4.218, 0.847, 19.965], [3.845, 4.222, 25.522], [8.026, 3.962, 21.435], [5.281, 7.724, 23.992], [0.276, 7.723, 21.855], [4.17, 5.974, 23.709], [7.041, 10.391, 18.419], [1.399, 7.724, 25.465], [0.036, 4.227, 23.992], [5.525, 4.255, 21.851], [1.576, 9.52, 21.339], [9.092, 0.724, 25.513], [9.419, 9.478, 23.697], [2.795, 7.797, 21.207], [3.84, 0.719, 25.515], [1.45, 2.484, 23.509], [2.913, 4.293, 21.765], [0.356, 4.269, 21.813], [5.478, 9.312, 19.761], [9.5, 7.739, 20.004], [5.286, 4.226, 23.996], [9.236, 6.12, 13.129], [1.501, 2.34, 21.394], [10.444, 2.4, 20.068], [4.172, 2.476, 23.709], [1.446, 9.475, 23.506], [9.095, 4.225, 25.516], [5.281, 0.724, 23.99], [0.955, 0.987, 18.203], [5.407, 7.403, 15.666], [1.403, 4.227, 25.47], [8.123, 8.667, 18.712], [9.42, 5.977, 23.706], [2.864, 5.775, 14.594], [9.767, 7.019, 17.825], [10.117, 2.726, 16.4], [3.99, 2.851, 16.641], [3.007, 2.62, 19.851], [5.037, 6.755, 13.781], [7.704, 9.715, 16.566], [10.466, 9.29, 17.0], [8.297, 6.005, 20.005], [4.126, 4.252, 20.356], [8.688, 8.213, 16.759], [7.328, 7.122, 16.29], [4.691, 0.661, 15.978], [5.303, 5.92, 19.945], [1.461, 9.659, 17.922], [2.689, 10.034, 16.764], [3.779, 4.406, 15.797], [8.594, 3.342, 18.729], [9.235, 8.045, 13.17], [9.394, 8.065, 15.046], [0.348, 9.285, 19.734], [2.652, 5.206, 17.088], [4.052, 3.569, 14.086], [3.366, 1.102, 14.617], [9.963, 2.218, 18.177], [1.769, 3.25, 15.069], [5.265, 5.275, 16.096], [4.613, 7.52, 17.505], [6.153, 1.424, 15.52], [1.016, 5.828, 17.768]]}, "structure_after_r2SCAN": {"cell_angstrom": [10.5, 10.5, 31.0], "elements": "O O Si O O Si O Si Si O O O Si O O O O O O O O O O Si O O O O O Si Si O Si Si O O O O Si O O O O Si Si O Si Si Si O O Si Si O Si O O O Si O O O Si O Si O O Si O O O Si O O Hf O O O Hf O Hf O O O O O O Hf O O Hf O O O O O Hf O Hf O Hf O Hf O Hf Hf O Hf Hf Hf O Hf O O Hf O O Hf O Hf O Hf O O O O O O O O Hf Hf O Hf O O O O Hf O Hf O O O O O O O O O O O O Nb W O Nb O W O W O Nb O O O O O W O O O O Nb", "tags": "101110010000011110111100011001100101111000100010100000101101001000011010121221211211122112111121122211222212222121212122112212211112111222211212111111111111111111111111111111", "positions_angstrom": [[7.538, 8.172, 12.091], [4.267, 9.809, 9.086], [1.54, 1.095, 11.787], [9.668, 3.715, 13.934], [2.069, 2.391, 12.58], [1.011, 0.326, 7.039], [6.202, 9.382, 7.166], [9.031, 0.468, 11.869], [4.406, 6.244, 7.508], [1.91, 1.123, 5.937], [3.037, 5.492, 7.898], [6.726, 3.792, 5.478], [10.164, 8.204, 6.926], [1.168, 6.48, 10.216], [9.091, 10.04, 13.193], [10.444, 1.24, 11.553], [8.688, 4.04, 11.468], [7.624, 4.59, 7.896], [0.4, 8.117, 12.502], [-0.21, 5.997, 19.867], [2.289, 5.504, 19.633], [2.477, 0.962, 10.467], [8.337, 10.475, 8.156], [10.288, 6.881, 9.468], [7.386, 8.302, 9.205], [2.027, 4.079, 9.723], [8.846, 9.88, 10.66], [5.408, 3.419, 7.76], [9.9, 5.67, 8.462], [1.85, 8.767, 12.154], [3.56, 6.428, 13.215], [10.489, 1.35, 7.744], [3.357, 1.663, 6.464], [1.781, 5.154, 10.943], [8.288, 2.269, 6.824], [0.639, 4.657, 11.973], [1.786, 10.283, 12.698], [8.289, 0.865, 17.935], [8.132, 8.431, 10.605], [9.252, 4.658, 5.974], [2.946, 2.609, 7.745], [0.332, 9.541, 6.313], [2.218, 8.897, 10.565], [2.288, 4.052, 8.073], [7.985, 3.82, 6.506], [8.599, 2.178, 9.46], [7.884, 2.862, 10.735], [4.647, 9.438, 7.545], [2.742, 10.104, 9.617], [0.233, 6.815, 6.291], [1.908, 10.267, 8.263], [6.268, 4.406, 8.749], [8.918, 1.454, 8.063], [4.84, 5.424, 6.142], [9.656, 4.647, 12.594], [10.433, 8.205, 8.54], [2.941, 7.905, 12.914], [6.544, 3.636, 10.156], [7.622, 9.087, 7.82], [9.184, 7.186, 10.576], [4.16, 0.255, 6.692], [5.475, 5.844, 8.716], [-0.04, 3.748, 15.327], [4.175, 7.852, 7.298], [10.364, 5.351, 6.93], [8.543, 8.26, 6.767], [1.026, 4.237, 7.072], [2.617, 2.518, 14.069], [3.061, 5.512, 11.925], [4.233, 2.712, 5.548], [7.833, 1.597, 11.782], [5.255, 3.833, 6.163], [0.092, 4.024, 18.46], [6.069, 0.562, 25.438], [6.223, 2.232, 21.307], [6.072, 4.061, 25.448], [0.818, 0.56, 25.438], [4.863, 0.571, 21.808], [2.113, 9.302, 25.069], [1.438, 7.564, 18.176], [3.382, 7.508, 19.257], [8.839, 2.31, 23.679], [-0.237, 0.526, 21.893], [4.583, 0.398, 18.096], [4.838, 2.524, 19.908], [8.511, 7.562, 25.49], [6.117, 5.808, 23.486], [9.017, 4.276, 20.105], [2.32, 9.59, 19.433], [6.114, 9.311, 23.481], [1.138, 5.957, 21.402], [7.482, 7.932, 21.336], [4.641, 9.168, 15.543], [5.017, 7.504, 21.898], [6.118, 2.318, 23.484], [-0.083, 5.191, 16.074], [6.184, 5.883, 21.317], [0.866, 5.806, 23.486], [2.116, 2.305, 25.072], [6.07, 7.563, 25.44], [6.02, 9.236, 21.384], [6.839, 0.488, 20.252], [7.365, 9.308, 25.065], [3.586, 9.304, 23.679], [-0.548, 0.559, 23.965], [7.366, 2.308, 25.069], [2.222, 0.533, 21.465], [7.366, 5.808, 25.071], [2.115, 5.803, 25.074], [-0.549, 7.558, 23.965], [3.259, 7.556, 25.496], [3.651, 0.67, 19.986], [3.264, 4.054, 25.498], [7.487, 3.724, 21.323], [4.7, 7.556, 23.968], [-0.309, 7.563, 21.832], [3.588, 5.806, 23.686], [6.584, 10.318, 18.261], [0.818, 7.555, 25.441], [-0.545, 4.059, 23.969], [4.976, 4.09, 21.826], [1.005, 9.348, 21.313], [8.51, 0.556, 25.49], [8.837, 9.31, 23.673], [2.221, 7.641, 21.21], [3.258, 0.55, 25.492], [0.868, 2.315, 23.485], [2.377, 4.18, 21.793], [-0.206, 4.103, 21.768], [4.825, 9.099, 19.805], [8.924, 7.607, 19.962], [4.705, 4.058, 23.972], [9.172, 6.111, 13.063], [0.883, 2.161, 21.37], [9.842, 2.256, 20.003], [3.591, 2.308, 23.685], [0.864, 9.306, 23.482], [8.514, 4.057, 25.492], [4.7, 0.556, 23.966], [0.483, 0.862, 18.212], [4.853, 7.182, 15.618], [0.821, 4.058, 25.447], [7.578, 8.571, 18.661], [8.838, 5.808, 23.682], [3.068, 6.061, 14.783], [9.26, 6.87, 17.825], [9.841, 2.604, 16.32], [3.615, 2.739, 16.775], [2.398, 2.467, 19.885], [5.098, 6.695, 13.62], [7.303, 9.573, 16.472], [9.987, 9.159, 16.985], [7.722, 5.859, 20.012], [3.53, 4.085, 20.357], [8.209, 8.038, 16.708], [6.831, 7.006, 16.254], [4.228, 0.441, 16.069], [4.706, 5.746, 19.942], [0.951, 9.557, 17.911], [2.196, 9.911, 16.746], [3.518, 4.304, 15.983], [8.168, 3.34, 18.49], [9.146, 8.029, 13.179], [9.022, 7.897, 15.046], [-0.206, 9.123, 19.702], [2.277, 5.117, 17.111], [3.823, 3.595, 14.23], [3.065, 1.116, 14.676], [9.503, 2.141, 18.096], [1.518, 3.321, 15.037], [5.027, 5.098, 16.354], [4.113, 7.38, 17.521], [5.804, 1.154, 15.904], [0.602, 5.71, 17.821]]}, "run_times": ["melt and quench of 2 cells with the learned potential PET-MAD, 64 runs (174 atoms): 2,181 to 5,642 s each on 4 vCPUs (AMD EPYC, Intel Xeon).", "r²SCAN relaxation, 128 runs (174 atoms): 111 to 949 s each on 16 vCPUs (AMD EPYC, Intel Xeon).", "HSE06 single point, 4 runs (174 atoms): 442 to 530 s each on 16 vCPUs (AMD EPYC)."]}